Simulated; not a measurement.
{"formula": "Ba2YMoO6", "space_group": "P-1", "property": "vacancy", "of": {"defect": "O vacancy", "site": ["O", "2i", 0.2407, 0.7157, 0.9993], "charge": 0}, "method": {"name": "r²SCAN+U (U = 2.7 eV on Mo) supercell, relaxed in a fixed cell", "program": "dft", "known_error": ""}, "notes": ["It is in an antiferromagnetic supercell of 80 atoms that repeats every 10.4 Å.", "With a U, the energy of elemental O has a shift that is fitted to measured formation enthalpies.", "In the compound the chemical potential of O is at most its element's, and wherever it is lower, the vacancy costs less by as much.", "Only the neutral defect was calculated, though in a crystal with a gap a charged one may cost less.", "An element's sites are numbered in the order in which the structure lists them.", "The remaining notes are on the crystal's structure and ground state.", "The crystal's structure is within 0.1 Å of space group C2/m.", "The gap in r²SCAN+U may be too narrow, but a U on Mo or W can also open a gap in a crystal that is really a metal.", "r²SCAN+U can choose the wrong magnetic order, or give one to a crystal that really has none.", "A U can give moments to a compound with one d electron that really has none, as it does the metal SrVO₃, and VO₂, whose ions really pair.", "With a U, an order of the d orbitals can distort a crystal far more than it really does."], "caution": "Some of these results are doubtful; see the notes after them.", "structure": {"cell": {"a": 5.915, "b": 5.927, "c": 5.932, "alpha": 119.29, "beta": 119.25, "gamma": 91.13}, "sites": [["Ba", "2i", 0.249, 0.7485, 0.4977], ["Y", "1a", 0, 0, 0], ["Mo", "1e", 0.5, 0.5, 0], ["O", "2i", 0.2407, 0.7157, 0.9993], ["O", "2i", 0.2648, 0.2647, 0.5247], ["O", "2i", 0.2897, 0.2469, 0.9955]], "relaxed_in": "r²SCAN+U (U = 2.7 eV on Mo)", "starting_structure": "a calculated one from the Materials Cloud three-dimensional crystals database, as copied in the data set Massive Atomic Diversity"}, "values": {"formation_energy_with_its_atom_put_in_its_element_eV": 4.77, "element_as": "O₂'s fitted energy", "change_of_net_moment_muB": 2.0}, "ground_state": {"method": "r²SCAN+U", "program": "dft", "energy_above_hull_meV_per_atom": 0, "magnetic_order": "antiferromagnetic"}, "notes_on_the_results": {"notes": ["Those differ slightly, which adds to the error of any difference between the runs, and can by itself fail a check.", "Of the sites that DFT relaxed, the cheapest is O1.", "Relaxing moves the nearest atoms: 1 Mo by 0.09 Å outwards; 1 Y by 0.11 Å outwards. One further O atom moves by 0.8 Å.", "The crystal's gap in r²SCAN+U is 0.91 eV, and the vacancy leaves no level deep in it, and no free electrons or holes. Its filled levels lie up to about 0.1 eV above the valence band, so any electrons that it frees lie there or lower.", "Taken as a simple anion's, the vacancy frees two electrons. A U can hold them on single atoms, so relaxations were started with them on chosen atoms, and with none chosen. In the lowest, they go mainly to 1 Mo at 4.8 Å and 1 Mo at 6.5 Å from the empty site. The moment within those atoms' spheres is 1.0 to 1.1 μB, against 0.5 in the crystal. Of the four starts, two ended in that state. The start on 1 Mo at 2.0 Å ended with them on 1 Mo at 2.0 Å and 1 Mo at 6.5 Å, 0.27 eV higher, and with a net moment of 0.0 μB in the cell against the lowest's 2.0. The start on 1 Mo at 4.5 Å and 1 Mo at 4.8 Å ended with them on 1 Mo at 4.8 Å and 1 Mo at 6.5 Å, 0.06 eV higher, and with a net moment of 0.0 μB in the cell against the lowest's 2.0. Other placements may be lower.", "The vacancy is set against the supercell relaxed without it, which lies 0.03 eV under the undistorted crystal. A learned potential (PET-OMat) gave DFT its first guesses. It also pushed the atoms around this vacancy to look for other minima, and the lowest that it reached in that way led DFT to the form that counts. Such a search can miss a still lower one. Also relaxed: another O1 from a pushed guess, 0.03 eV higher (its largest move is O's 0.85 Å and its shortest new contact is Ba–O at 2.70 Å); O3, 0.27 eV higher (its largest move is O's 0.23 Å); another O3, 0.28 eV higher (its largest move is O's 0.46 Å); O1 from its first guess, 0.35 eV higher; another O1 from its first guess, 0.35 eV higher; O2, 0.44 eV higher; another O2, 0.45 eV higher.", "The remaining notes are on the crystal's structure and ground state.", "The crystal's relaxation began in space group Fm-3m with 10 atoms in the primitive cell, and didn't keep that symmetry.", "Against the structure on which the magnetic orders were first compared, the lowest one's relaxation strains the crystal by up to 1.5% and shifts atoms by up to 0.20 Å."]}, "run_times": {"this_property": ["The learned potential PET-OMat, relaxations of a supercell with a vacancy (79 atoms, 6 defect positions): 65 s on 16 vCPUs (AMD EPYC).", "r²SCAN+U relaxation in a fixed cell, 34 runs (8 k-points, spin-polarised): from 5.3 min (79 atoms, 7 steps) to 21 min (79 atoms, 23 steps) on 16 vCPUs (Intel Xeon), summing to 5.8 h.", "r²SCAN+U single point, 5 runs (spin-polarised): from 39 s (40 atoms, 16 k-points) to 28 min (80 atoms, 48 k-points) on 16 vCPUs (Intel Xeon), summing to 43 min.", "r²SCAN+U relaxation in a fixed cell, 2 runs (79 atoms, 8 k-points, spin-polarised, 23 steps): 1.8 to 2.2 h each on 16 vCPUs (Intel Xeon).", "Together these used 169 vCPU-hours.", "Its runs, timed or not, include those on the perfect crystal, but not any shared ones behind its element's energy."]}}